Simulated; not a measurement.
{"formula": "CaPd2Al4", "space_group": "P4_2/mnm", "property": "electric field gradients and quadrupole couplings", "method": {"name": "r²SCAN", "program": "our DFT code", "known_error": "In our tests on 74 crystals, 83 quadrupole couplings of various elements lay typically 10% from the measured ones, and within 25% four times in five, though small ones can be far off."}, "notes": ["The gradients are for atoms at rest. Vzz is the tensor's principal value of largest size. A coupling is the size of eQVzz/h, for the isotope's tabulated quadrupole moment Q (Stone, IAEA, INDC(NDS)-0833, 2021).", "The gradient at Pd is what is left of large parts that cancel. In our repeats of gradients over 0.3 × 10²¹ V/m² that passed our other checks, our DFT code's and VASP's sizes differed by over a quarter at 3 of 36 sites of Pd and 12 of 55 of Pt."], "caution": "Some of these results are doubtful; see the notes after them.", "values": {"sites": {"Ca": {"Vzz_1e21_V_per_m2": 0.66, "asymmetry": 0.49, "isotope": "43Ca", "quadrupole_coupling_size_MHz": 0.651, "highest_NQR_line_MHz": 0.136}, "Pd": {"Vzz_1e21_V_per_m2": 4.1, "asymmetry": 0.98, "isotope": "105Pd", "quadrupole_coupling_size_MHz": 65.4, "highest_NQR_line_MHz": 17.3}, "Al": {"Vzz_1e21_V_per_m2": 1.74, "asymmetry": 0.25, "Vzz_axis": "at right angles to c", "isotope": "27Al", "quadrupole_coupling_size_MHz": 6.17, "highest_NQR_line_MHz": 1.83}}}, "structure": {"cell": {"a": 7.703, "c": 4.157}, "sites": [["Ca", "2a", 0, 0, 0], ["Pd", "4f", 0.2767, 0.2767, 0], ["Al", "8i", 0.1602, 0.5859, 0]], "relaxed_in": "r²SCAN", "starting_structure": "a calculated one from the Alexandria database"}, "ground_state": {"method": "r²SCAN", "program": "our DFT code", "energy_above_hull_meV_per_atom": 68, "magnetic_order": "none"}, "notes_on_the_results": {"notes": ["By Löwdin's projections, Al's p orbital along the axis of Vzz holds 0.72 electrons, and the two across it 0.78 each on average. These counts move charge from anions to cations, so they compare only between sites with like neighbours, and to about 0.03 electron. In our tests an imbalance of under 0.2 electron followed the gradient poorly.", "At Ca and Pd, a coarser mesh of k-points may change the gradient by up to a quarter, or by 0.04 × 10²¹ V/m² where it is small.", "Where the asymmetry is near 1, Vzz's sign and axis say little."]}, "run_times": {"this_property": ["Our DFT code, r²SCAN single point with electric field gradients (14 atoms, 720 k-points): 10 s on 16 vCPUs (AMD EPYC).", "Our DFT code, r²SCAN single point with electric field gradients (14 atoms, 350 k-points): 18 s on 4 vCPUs (Intel Xeon).", "Our DFT code, r²SCAN single point (14 atoms, 350 k-points): 27 s on 4 vCPUs (AMD EPYC).", "Together these used 5.7 vCPU-minutes."]}}